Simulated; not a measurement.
{"formula": "CaLa2Bi3", "space_group": "Immm", "property": "electric field gradients and quadrupole couplings", "method": {"name": "r²SCAN+rVV10", "program": "dft", "known_error": "In our tests on 74 crystals, 83 quadrupole couplings of various elements lay typically 10% from the measured ones, and within 25% four times in five, though small ones can be far off."}, "notes": ["Spin–orbit coupling is left out, which can move the gradients at and beside Bi. In our tests it moved some heavy elements' by next to nothing, and Bi's in Bi₂Se₃ by over half."], "caution": "Some of these results are doubtful; see the notes after them.", "values": {"sites": null}, "structure": {"cell": {"a": 4.671, "b": 6.588, "c": 13.934}, "sites": [["Ca", "2a", 0, 0, 0], ["La", "4i", 0, 0, 0.3337], ["Bi", "2d", 0.5, 0, 0.5], ["Bi", "4j", 0.5, 0, 0.1674]], "relaxed_in": "r²SCAN+rVV10", "starting_structure": "a calculated one from the Alexandria database"}, "ground_state": {"method": "r²SCAN+rVV10", "program": "dft", "energy_above_hull_meV_per_atom": 82, "magnetic_order": "none"}, "notes_on_the_results": {"notes": ["The gradients are for atoms at rest. Vzz is the tensor's principal value of largest size, in 10²¹ V/m², and η its asymmetry. C_Q is the size of eQVzz/h, for ²⁰⁹Bi, which has spin 9/2 and Q = −422 mb (arXiv:2503.19488). A site's number counts its element's sites in the structure's order. None is given as a value, since a gradient at Bi didn't settle.", "The gradient at Bi1 didn't settle, since its Vzz of about −0.16 changes by 0.15 on a coarser mesh of k-points.", "At Bi2, Vzz = +2.87 along c and η = 0.47, so ²⁰⁹Bi has C_Q = 29.3 MHz and its highest NQR line at 4.79 MHz. A coarser mesh of k-points changes it by 9%.", "By Löwdin's projections, Bi2's p orbital along the axis of Vzz holds 1.30 electrons, and the two across it 1.29 each on average. These counts move charge from anions to cations, so they compare only between sites with like neighbours, and to about 0.03 electron. In our tests an imbalance of under 0.2 electron followed the gradient poorly.", "Vzz at other sites: Ca −0.24, La −0.83.", "At another element's site that isn't called unsure, a coarser mesh of k-points may change the gradient by up to a quarter, or by 0.04 × 10²¹ V/m² where it is small.", "The remaining notes are on the crystal's structure and ground state.", "Spin–orbit coupling takes the ground state's density of states at the Fermi level from 0.73 to 0.44 per eV per atom. So large a change may come from a sharp peak, and is then unreliable."]}, "run_times": {"this_property": ["r²SCAN+rVV10 single point with electric field gradients, 2 runs (6 atoms, 800 eV cutoff): 32 s (960 k-points) and 45 s (2,000 k-points) on 16 vCPUs (AMD EPYC).", "r²SCAN+rVV10 single point (6 atoms, 432 k-points): 37 s on 4 vCPUs (AMD EPYC).", "Together these used 23 vCPU-minutes."]}}